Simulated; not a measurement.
{"formula": "GdN", "space_group": "Fm-3m", "property": "plasma frequency and Fermi velocity", "method": {"name": "r²SCAN", "program": "The DFT code and BoltzTraP2 26.3.1", "known_error": "In our tests on 28 metals, its plasma frequencies missed the measured ones by 13% in the median and were mostly too high, most of all in the magnets Fe and FeSn, at 1.7 and 2.6 times the measured."}, "notes": ["BoltzTraP2 interpolated the bands from 3654 irreducible k-points. The sums over the Fermi surface are at 300 K, without spin–orbit coupling. The plasma frequency is Drude's, unscreened. All electrons are taken to have one mean free path λ, which isn't calculated. Correlations that make electrons heavier are left out.", "These are the figures of the magnetic order that is given, and can change much with that order.", "The remaining notes are on the crystal's structure and ground state.", "r²SCAN can choose the wrong magnetic order in a metal."], "caution": "Some of these results are doubtful; see the notes after them.", "structure": {"cell": {"a": 4.974}, "sites": [["Gd", "4a", 0, 0, 0], ["N", "4b", 0.5, 0.5, 0.5]], "relaxed_in": "r²SCAN", "starting_structure": "a measured one from the Crystallography Open Database"}, "values": {"plasma_frequency_eV": 1.14, "rms_fermi_velocity_1e5_m_per_s": 5.1, "resistivity_times_mean_free_path_1e-16_ohm_m2": 207, "spin_polarisation_of_current_percent": 100}, "measured": ["The measured least direct gap is 0.9 eV, in the ferromagnetic state, at 6 K, by optical transmission, on a film (Trodahl et al., arXiv:0705.2912, 2007).", "A measured gap includes the effects of vibrations and of spin–orbit coupling, which usually narrow it, and an optical one is lower again by the exciton's binding. Where the gap is indirect, a value that isn't said to be direct or indirect may be the lowest direct gap."], "ground_state": {"method": "r²SCAN", "program": "dft", "energy_above_hull_meV_per_atom": 0, "magnetic_order": "ferromagnetic"}, "notes_on_the_results": {"notes": ["The mean plasma frequency is 1.14 eV for the majority spin and 0.00 eV for the minority spin, which add in squares. In these sums the two spins have 0.03 and 0.00 states per eV and atom. With one relaxation time, the current's spin polarisation is 100%, in favour of the majority spin.", "In this method it has few carriers, whose number rests on a slight overlap of the bands, so these figures are only rough.", "The remaining notes are on the crystal's structure and ground state.", "The gap depends on the magnetic order: on the k-points of the final runs in r²SCAN, an order with opposed spins at +10.4 meV per Gd has a gap of about 0.4 eV, where the given order has none.", "The ground state's bands, in r²SCAN, touch or overlap only slightly, and that functional can close a real gap."]}, "run_times": {"this_property": ["r²SCAN single point with band energies, 11 runs (2 atoms, 8,192 k-points, spin-polarised): from 9 s (bands at 84 k-points) to 20 s (bands at 1,218 k-points) on 4 vCPUs (AMD EPYC), summing to 2.8 min.", "BoltzTraP2, band interpolation and Boltzmann transport, 4 runs (2 atoms, 5 bands): from 8 s (220 irreducible k-points) to 32 s (1,330 irreducible k-points) on 4 vCPUs (AMD EPYC), summing to 61 s.", "BoltzTraP2, band interpolation and Boltzmann transport (2 atoms, 5 bands, 3,654 irreducible k-points): 2.8 min on 32 vCPUs (AMD EPYC).", "Together these used 1.7 vCPU-hours."]}}